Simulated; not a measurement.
{"formula": "CsRb2LaI6", "space_group": "R3", "property": "electric field gradients and quadrupole couplings", "method": {"name": "r²SCAN+rVV10", "program": "dft", "known_error": "In our tests on 74 crystals, 83 quadrupole couplings of various elements lay typically 10% from the measured ones, and within 25% four times in five, though small ones can be far off."}, "notes": ["The gradients are for atoms at rest. Vzz is the tensor's principal value of largest size. A coupling is the size of eQVzz/h, for the isotope's tabulated quadrupole moment Q (Stone, IAEA, INDC(NDS)-0833, 2021). A site's number counts its element's sites in the structure's order.", "Spin–orbit coupling is left out, which can move the gradients at and beside I. In our tests it moved some heavy elements' by next to nothing, and Bi's in Bi₂Se₃ by over half.", "The remaining notes are on the crystal's structure and ground state.", "The gap of a halide in r²SCAN+rVV10 is typically 25 to 35% too narrow, by our tests.", "With spin–orbit coupling a gap in r²SCAN+rVV10 is usually too narrow, so it needn't be nearer the real one than the gap without."], "values": {"sites": {"Cs": {"Vzz_1e21_V_per_m2": 4.03, "asymmetry": 0.0, "isotope": "133Cs", "quadrupole_coupling_size_MHz": 0.334, "highest_NQR_line_MHz": 0.072}, "Rb1": {"Vzz_1e21_V_per_m2": 1.68, "asymmetry": 0.0, "isotope": "87Rb", "quadrupole_coupling_size_MHz": 5.42, "highest_NQR_line_MHz": 2.71}, "Rb2": {"Vzz_1e21_V_per_m2": 1.16, "asymmetry": 0.0, "isotope": "87Rb", "quadrupole_coupling_size_MHz": 3.75, "highest_NQR_line_MHz": 1.88}, "La": {"Vzz_1e21_V_per_m2": -0.78, "asymmetry": 0.0, "isotope": "139La", "quadrupole_coupling_size_MHz": 3.88, "highest_NQR_line_MHz": 0.831}, "I1": {"Vzz_1e21_V_per_m2": 9.31, "asymmetry": 0.35, "Vzz_axis": "towards a neighbouring La", "isotope": "127I", "quadrupole_coupling_size_MHz": 155, "highest_NQR_line_MHz": 45.4}, "I2": {"Vzz_1e21_V_per_m2": 10.0, "asymmetry": 0.46, "Vzz_axis": "towards a neighbouring La", "isotope": "127I", "quadrupole_coupling_size_MHz": 167, "highest_NQR_line_MHz": 48.2}}}, "structure": {"cell": {"a": 9.091, "c": 22.452}, "sites": [["Cs", "3a", 0, 0, 0], ["Rb", "3a", 0, 0, 0.2076], ["Rb", "3a", 0, 0, 0.7303], ["La", "3a", 0, 0, 0.5185], ["I", "9b", -0.0164, 0.7198, 0.6074], ["I", "9b", 0.0616, 0.3543, 0.1086]], "relaxed_in": "r²SCAN+rVV10", "starting_structure": "a calculated one from the Alexandria database"}, "ground_state": {"method": "r²SCAN+rVV10", "program": "dft", "energy_above_hull_meV_per_atom": 78, "magnetic_order": "none"}, "notes_on_the_results": {"notes": ["By Löwdin's projections, I1's p orbital along the axis of Vzz holds 1.75 electrons, and the two across it 1.87 each on average; I2's p orbital along the axis of Vzz holds 1.75 electrons, and the two across it 1.88 each on average. These counts move charge from anions to cations, so they compare only between sites with like neighbours, and to about 0.03 electron. In our tests an imbalance of under 0.2 electron followed the gradient poorly."]}, "run_times": {"this_property": ["r²SCAN+rVV10 single point with electric field gradients (10 atoms, 4×4×4 k-mesh): 58 s on 4 vCPUs (Intel Xeon).", "r²SCAN+rVV10 single point (10 atoms, 4×4×4 k-mesh): 79 s on 4 vCPUs (Intel Xeon).", "Together these used 9.1 vCPU-minutes."]}}